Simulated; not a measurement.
{"formula": "C6H8F5NS", "space_group": "P-1", "property": "spin–orbit splittings at the band edges", "method": {"name": "r²SCAN with spin–orbit coupling", "program": "dft", "known_error": "In our tests on 11 semiconductors with no atom heavier than tellurium, r²SCAN's split-off energies were typically 5% under the measured ones (in Carrier and Wei, arXiv:cond-mat/0403409), while its gaps are usually too narrow, and its spin splittings have had only one test against measurement (Sakano et al., arXiv:1205.3005)."}, "notes": ["The bands, and so the gap, were made self-consistent with spin–orbit coupling, with no atom moved.", "The crystal has an inversion, which with time reversal keeps every level twofold, so no band's spins are split.", "Coordinates of k are in the reciprocal axes of the conventional cell.", "The remaining notes are on the crystal's structure and ground state.", "In a crystal of molecules, the gap in r²SCAN+rVV10 was typically 35 to 45% narrower than by G₀W₀ in our tests."], "caution": "The crystal's structure or ground state is in some doubt; see the notes after the results.", "values": {"r²SCAN_gap_without_the_coupling_eV": 3.89, "r²SCAN_gap_with_the_coupling_eV": 3.89, "valence_top_at": "zone-boundary point k = (0.5, 0, 0)", "conduction_bottom_at": "zone-boundary point k = (0.5, 0, −0.5)", "valence_spin_splitting_meV": 0, "valence_spin_splitting_coefficient_α_eV_Å": 0, "conduction_spin_splitting_meV": 0, "conduction_spin_splitting_coefficient_α_eV_Å": 0}, "structure": {"cell": {"a": 7.09, "b": 7.74, "c": 8.794, "alpha": 62.31, "beta": 82.83, "gamma": 73.13}, "sites": [["C", "2i", 0.0398, 0.1216, 0.1764], ["C", "2i", 0.053, 0.9396, 0.3258], ["C", "2i", 0.0817, 0.169, 0.6448], ["C", "2i", 0.1136, 0.8117, 0.9395], ["C", "2i", 0.1859, 0.2389, 0.1445], ["C", "2i", 0.2448, 0.9255, 0.9052], ["H", "2i", 0.0795, 0.3104, 0.5321], ["H", "2i", 0.1701, 0.8816, 0.4182], ["H", "2i", 0.1435, 0.3283, 0.2158], ["H", "2i", 0.1304, 0.6729, 0.0581], ["H", "2i", 0.1937, 0.342, 1.0088], ["H", "2i", 0.3315, 0.1377, 0.1927], ["H", "2i", 0.328, 0.1813, 0.7406], ["H", "2i", 0.3637, 0.8834, -0.0077], ["N", "2i", 0.226, 0.0997, 0.7603], ["S", "2i", 0.4604, 0.5485, 0.6607], ["F", "2i", 0.21, 0.5659, 0.7021], ["F", "2i", 0.2871, 0.4786, 0.3497], ["F", "2i", 0.421, 0.7912, 0.6087], ["F", "2i", 0.4805, 0.4972, 0.8552], ["F", "2i", 0.5102, 0.2564, 0.756]], "relaxed_in": "r²SCAN+rVV10", "starting_structure": "a measured one from the Crystallography Open Database"}, "ground_state": {"method": "r²SCAN+rVV10", "program": "dft", "energy_above_hull_meV_per_atom": 294, "magnetic_order": "none"}, "notes_on_the_results": {"notes": ["Without the coupling, neither edge is a threefold level that lies clear of the other bands, so no split-off energy is given.", "The remaining notes are on the crystal's structure and ground state.", "The crystal's relaxation moved far from the starting structure.", "Its volume ends 10% smaller and its cell's b ends 8% shorter than in the measured structure from which it began. The calculation leaves out thermal and zero-point expansion."]}, "run_times": {"this_property": ["r²SCAN single point, 2 runs (42 atoms): 6 s (36 k-points) and 18 s (120 k-points) on 16 vCPUs (AMD EPYC).", "r²SCAN single point with band energies, 3 runs (42 atoms, 36 k-points): from 8 s (bands at 15 k-points) to 16 s (bands at 121 k-points) on 16 vCPUs (AMD EPYC), summing to 37 s.", "r²SCAN+SOC single point with band energies (42 atoms, 36 k-points, with a search for the band edges over many further k-points): 33 s on 16 vCPUs (AMD EPYC).", "Together these used 25 vCPU-minutes."]}}